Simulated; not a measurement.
{"material": "amorphous SiO₂/largely crystalline HfO₂ with an oxide layer of 75% Mo and 25% Ti", "family": "dipole layers between amorphous silica and largely crystalline hafnia", "design": {"dopant": "Mo", "codopant": "Ti", "share": 25}, "added_cations_1e14_per_cm2": {"Mo": 5.44, "Ti": 1.81}, "method": "Learned potentials made this structure. NEP89 quenched the two films, and PET-MAD relaxed them, and then, with every mass set to 25 u, melted the middle of the stack at 5000 K, held it at 3200 K for 4.5 ps, cooled it to 1400 K in 9 ps and then to 100 K, and relaxed it. r²SCAN at 500 eV (PAW, Γ point, dipole correction) then relaxed it for up to 12 steps, towards 0.12 eV/Å. Atoms tagged 0 stayed where the potentials put them, and those tagged 2 moved as one body. The undoped stacks' and crystalline oxides' values were calculated beforehand in the DFT code, with the same PAW files. A threshold shift is the vacuum step of a blank, which is the same stack with a layer of HfO₂, less this stack's.", "check_against_measurements": "This method missed its check: for six elements, differences between mean shifts were 0.32 V off, where 0.25 was allowed and predicting no change gives 0.44. That supports a large change's direction, and not its size. The other quantities are unchecked. No measured shift was compared for Mo. Measured with Ti alone, in other stacks: about +0.25 V for 1 nm of its oxide (Maeng et al., Applied Physics Letters 96, 082905, 2010).", "limits": "There is no silicon channel, gate metal or fixed charge, and the layer was put at the interface by hand. The potentials have no explicit long-range electrostatics. PET-MAD's energies favour large dipoles more than r²SCAN's do, so it probably exaggerates differences between layers. The slab's free faces can set its gap. The melt's height is fixed by an assumed volume for each oxide, which the added thickness mostly repeats.", "note": "This is one small glass. Its step scatters from glass to glass by 0.6 to 1.2 V, depending on the layer, so only the mean of many is a prediction. A state's shares are as the DFT code divides it among the atoms, and another division would give other shares.", "zero_of_the_shifts": "The blank only adds HfO₂ to HfO₂, which should shift nothing, yet its vacuum step lies 0.26 ± 0.05 V from that of the stack with no layer, for an unknown cause. So the zero of these shifts is unsure by about that much, and those from the blank were mostly more negative than the measured ones.", "threshold_shift_of_all_cells_V": {"mean": -0.298, "standard_error": 0.073, "cells": 119, "mean_from_the_stack_with_no_layer": -0.015}, "r2SCAN": {"vacuum_step_hafnia_less_silica_eV": 0.328, "slab_gap_eV": 1.849, "highest_filled_state_shares": {"O": 0.95, "Si": 0.0, "Hf": 0.05, "Mo": 0.0, "Ti": 0.0}, "lowest_empty_state_shares": {"O": 0.38, "Si": 0.01, "Hf": 0.0, "Mo": 0.54, "Ti": 0.07}, "threshold_shift_V": -1.968, "largest_force_left_eV_per_angstrom": 0.089, "dopants": {"Mo": {"effective_coordination_number": 4.17, "oxygen_bond_angstrom": 1.806, "share_of_its_oxygens_on_Si": 0.33, "share_of_its_oxygens_on_Hf": 0.25}, "Ti": {"effective_coordination_number": 3.89, "oxygen_bond_angstrom": 1.835, "share_of_its_oxygens_on_Si": 0.88, "share_of_its_oxygens_on_Hf": 0.0}}, "Si_O_Si_bridges": 39, "oxygens_on_one_Si": 17, "O_O_bonds": 0}, "HSE06_on_that_structure": {"vacuum_step_hafnia_less_silica_eV": 0.292, "slab_gap_eV": 2.868}, "structure_from_the_learned_potentials": {"cell_angstrom": [10.5, 10.5, 30.0], "elements": "O O Si O Si O Si O O O O Si O Si O O Si O O O O O O Si O O O O Si O O O Si Si Si O O Si O O Si O Si O O Si Si O O Si O Si Si O Si Si O O O O O O O O O O O Si O O Si Si O O Hf Hf O O O Hf Hf O O O O Hf Hf O Hf O Hf Hf O O O O O O O Hf Hf O O O O O O O O O Hf Hf O O O Hf Hf O O Hf O Hf O O O O Hf O Hf Hf O Hf Hf O O O O O Hf O Hf O O O Mo O Ti O O O Ti O Mo Mo O Mo O O O O O O O O O O Mo O O O O O Mo O", "tags": "000011001110110101010000001100001000010110110011101011110100011001001010111221221112122122212111212211112111122112121222212221112221122212121221111111111111111111111111111111", "positions_angstrom": [[2.664, 7.051, 7.383], [5.564, 3.476, 7.854], [6.219, 0.589, 6.884], [2.446, 10.055, 8.794], [4.248, 6.666, 13.084], [6.585, 1.124, 10.462], [6.163, 3.412, 6.353], [1.375, 8.033, 5.35], [8.078, 9.459, 11.001], [6.402, 6.79, 9.756], [0.645, 8.976, 12.754], [8.824, 4.387, 7.172], [4.211, 4.512, 15.696], [4.526, 6.119, 16.12], [7.292, 1.156, 7.996], [3.834, 9.407, 16.756], [5.41, 6.345, 5.86], [3.914, 7.231, 9.696], [6.736, 7.254, 5.551], [9.39, 3.69, 11.594], [0.376, 8.959, 7.601], [8.032, 5.595, 7.851], [9.531, 3.603, 8.412], [0.558, 3.048, 8.434], [3.46, 4.846, 8.432], [6.916, 9.828, 6.149], [4.815, 6.689, 14.586], [7.435, 3.407, 9.676], [0.179, 8.973, 6.003], [4.008, 6.889, 5.166], [3.392, 2.081, 8.454], [5.607, 4.732, 5.536], [4.996, 4.041, 11.837], [7.649, 8.38, 6.342], [3.836, 6.4, 8.31], [9.908, 4.815, 6.031], [5.872, 1.86, 5.887], [7.246, 10.268, 14.092], [5.21, 6.528, 7.459], [0.183, 9.176, 10.261], [10.213, 2.432, 10.995], [7.77, 8.082, 7.952], [5.275, 7.68, 10.495], [8.768, 6.217, 10.097], [9.162, 8.438, 5.704], [3.307, 0.58, 7.832], [7.787, 6.77, 8.923], [0.49, 1.649, 12.161], [3.988, 5.202, 12.415], [0.934, 4.253, 5.925], [6.513, 4.657, 11.835], [4.21, 3.451, 8.718], [7.656, 1.807, 9.474], [5.672, 6.479, 17.177], [0.979, 9.446, 8.982], [6.625, 10.183, 11.161], [0.987, 2.714, 5.304], [4.56, 3.521, 10.343], [1.383, 4.032, 7.455], [1.86, 5.415, 5.292], [4.829, 0.07, 7.58], [0.929, 2.905, 9.979], [9.178, 1.509, 10.087], [2.594, 0.757, 6.377], [7.766, 3.491, 6.372], [8.32, 3.521, 16.121], [0.278, 0.039, 5.496], [2.464, 6.873, 5.763], [5.543, 9.267, 10.373], [0.528, 1.597, 7.685], [1.121, 1.8, 13.663], [1.073, 1.298, 6.156], [7.525, 10.339, 20.906], [7.217, 5.061, 19.132], [8.546, 5.06, 20.695], [2.404, 8.539, 24.413], [0.934, 8.542, 23.02], [1.203, 9.875, 17.334], [8.904, 8.55, 22.813], [2.406, 1.537, 24.413], [8.574, 8.511, 20.701], [10.015, 8.513, 19.299], [7.468, 6.798, 20.889], [1.258, 10.29, 24.834], [10.424, 1.509, 19.291], [2.405, 5.035, 24.411], [10.322, 3.288, 23.298], [2.323, 3.039, 20.497], [7.658, 5.04, 24.397], [3.703, 6.788, 24.783], [5.068, 6.789, 23.308], [3.618, 1.522, 20.767], [3.702, 10.288, 24.788], [7.255, 8.528, 19.087], [9.926, 5.097, 19.226], [4.826, 10.236, 21.186], [8.905, 1.539, 22.815], [1.717, 0.38, 14.082], [0.937, 5.038, 23.015], [5.066, 10.289, 23.31], [3.387, 5.042, 20.671], [4.331, 1.475, 15.549], [2.101, 8.304, 19.051], [2.239, 6.799, 21.027], [3.65, 8.543, 22.827], [6.374, 9.26, 15.04], [10.001, 6.774, 21.19], [4.797, 3.311, 21.2], [4.906, 1.527, 19.268], [6.18, 8.54, 23.014], [5.069, 3.288, 23.307], [0.682, 3.487, 19.369], [10.052, 3.308, 21.137], [6.182, 1.537, 23.021], [10.357, 2.206, 14.588], [10.323, 6.789, 23.296], [3.449, 8.481, 20.643], [8.955, 6.792, 24.766], [6.512, 10.287, 24.832], [7.657, 8.54, 24.399], [8.908, 5.041, 22.812], [6.027, 6.781, 19.202], [1.258, 3.289, 24.834], [8.953, 10.292, 24.776], [3.654, 1.536, 22.827], [6.329, 2.975, 17.379], [0.739, 10.112, 19.298], [7.557, 1.358, 18.894], [7.66, 1.538, 24.403], [10.32, 10.292, 23.3], [3.702, 3.285, 24.783], [6.108, 10.223, 19.443], [8.815, 1.498, 20.654], [6.182, 5.04, 23.013], [6.513, 3.293, 24.828], [1.26, 6.786, 24.829], [4.767, 6.78, 21.04], [8.953, 3.291, 24.768], [0.759, 6.755, 19.55], [3.654, 5.035, 22.827], [6.043, 3.388, 19.391], [0.936, 1.54, 23.018], [6.514, 6.791, 24.827], [10.06, 10.281, 21.163], [9.511, 8.867, 12.135], [8.713, 9.75, 13.613], [3.971, 3.076, 14.615], [1.948, 5.112, 19.201], [4.92, 2.954, 13.059], [2.274, 2.912, 13.958], [8.032, 4.643, 10.855], [0.562, 7.097, 17.332], [2.551, 9.375, 13.252], [1.825, 8.184, 16.825], [7.213, 1.12, 15.027], [7.508, 1.688, 16.881], [4.715, 4.948, 19.21], [2.359, 10.432, 20.452], [10.462, 4.989, 15.168], [7.539, 3.18, 20.793], [5.303, 7.385, 12.071], [4.064, 9.742, 14.161], [2.875, 7.525, 12.977], [9.184, 1.337, 16.946], [0.64, 3.334, 17.306], [4.791, 8.601, 19.179], [10.079, 3.515, 15.868], [9.134, 7.279, 12.442], [6.166, 0.175, 17.227], [6.384, 10.46, 12.732], [1.68, 8.454, 15.122], [3.161, 6.822, 16.695], [4.954, 10.27, 15.831], [2.909, 9.989, 11.724]]}, "structure_after_r2SCAN": {"cell_angstrom": [10.5, 10.5, 30.0], "elements": "O O Si O Si O Si O O O O Si O Si O O Si O O O O O O Si O O O O Si O O O Si Si Si O O Si O O Si O Si O O Si Si O O Si O Si Si O Si Si O O O O O O O O O O O Si O O Si Si O O Hf Hf O O O Hf Hf O O O O Hf Hf O Hf O Hf Hf O O O O O O O Hf Hf O O O O O O O O O Hf Hf O O O Hf Hf O O Hf O Hf O O O O Hf O Hf Hf O Hf Hf O O O O O Hf O Hf O O O Mo O Ti O O O Ti O Mo Mo O Mo O O O O O O O O O O Mo O O O O O Mo O", "tags": "000011001110110101010000001100001000010110110011101011110100011001001010111221221112122122212111212211112111122112121222212221112221122212121221111111111111111111111111111111", "positions_angstrom": [[2.664, 7.051, 7.383], [5.564, 3.476, 7.854], [6.219, 0.589, 6.884], [2.446, 10.055, 8.794], [4.158, 6.365, 13.038], [6.646, 0.978, 10.457], [6.163, 3.412, 6.353], [1.375, 8.033, 5.35], [8.041, 9.195, 10.973], [6.412, 6.699, 9.782], [0.368, 8.137, 12.69], [8.824, 4.387, 7.172], [4.096, 4.028, 15.546], [4.37, 5.622, 16.033], [7.292, 1.156, 7.996], [3.639, 8.871, 16.61], [5.41, 6.345, 5.86], [3.895, 7.164, 9.717], [6.736, 7.254, 5.551], [9.387, 3.604, 11.571], [0.376, 8.959, 7.601], [8.032, 5.595, 7.851], [9.531, 3.603, 8.412], [0.558, 3.048, 8.434], [3.46, 4.846, 8.432], [6.916, 9.828, 6.149], [4.659, 6.317, 14.558], [7.446, 3.356, 9.718], [0.179, 8.973, 6.003], [4.008, 6.889, 5.166], [3.392, 2.081, 8.454], [5.607, 4.732, 5.536], [5.012, 3.784, 11.841], [7.649, 8.38, 6.342], [3.836, 6.4, 8.31], [9.908, 4.815, 6.031], [5.872, 1.86, 5.887], [7.095, 9.86, 14.044], [5.21, 6.528, 7.459], [0.189, 9.013, 10.247], [10.21, 2.343, 10.956], [7.77, 8.082, 7.952], [5.252, 7.554, 10.535], [8.806, 6.222, 10.093], [9.162, 8.438, 5.704], [3.307, 0.58, 7.832], [7.8, 6.764, 8.934], [0.452, 1.44, 12.038], [3.968, 4.91, 12.355], [0.934, 4.253, 5.925], [6.522, 4.426, 11.908], [4.21, 3.451, 8.718], [7.663, 1.756, 9.483], [5.529, 5.888, 17.086], [1.007, 9.358, 9.009], [6.636, 10.018, 11.117], [0.987, 2.714, 5.304], [4.61, 3.4, 10.306], [1.383, 4.032, 7.455], [1.86, 5.415, 5.292], [4.829, 0.07, 7.58], [0.923, 2.893, 9.976], [9.191, 1.45, 10.019], [2.594, 0.757, 6.377], [7.766, 3.491, 6.372], [8.142, 3.007, 16.361], [0.278, 0.039, 5.496], [2.464, 6.873, 5.763], [5.5, 9.138, 10.376], [0.528, 1.597, 7.685], [0.928, 1.359, 13.589], [1.073, 1.298, 6.156], [7.335, 9.677, 20.749], [7.012, 4.375, 19.036], [8.356, 4.363, 20.58], [2.193, 7.834, 24.3], [0.723, 7.837, 22.906], [0.985, 9.255, 17.246], [8.694, 7.845, 22.699], [2.195, 0.832, 24.299], [8.381, 7.826, 20.59], [9.82, 7.826, 19.186], [7.273, 6.111, 20.778], [1.048, 9.585, 24.72], [10.22, 0.821, 19.174], [2.194, 4.33, 24.297], [10.111, 2.583, 23.184], [2.138, 2.321, 20.351], [7.448, 4.335, 24.284], [3.492, 6.082, 24.67], [4.857, 6.084, 23.194], [3.434, 0.823, 20.664], [3.491, 9.583, 24.675], [7.065, 7.845, 18.974], [9.73, 4.388, 19.09], [4.631, 9.529, 21.068], [8.694, 0.834, 22.702], [1.254, -0.172, 13.926], [0.726, 4.332, 22.901], [4.855, 9.584, 23.197], [3.186, 4.361, 20.561], [4.21, 0.977, 15.495], [1.901, 7.631, 18.92], [2.029, 6.125, 20.901], [3.44, 7.838, 22.714], [6.145, 8.793, 14.829], [9.801, 6.066, 21.059], [4.589, 2.627, 21.074], [4.75, 0.824, 19.176], [5.97, 7.835, 22.901], [4.858, 2.583, 23.194], [0.501, 2.788, 19.261], [9.863, 2.618, 21.022], [5.972, 0.832, 22.907], [10.133, 1.83, 14.432], [10.113, 6.084, 23.183], [3.245, 7.794, 20.536], [8.745, 6.087, 24.652], [6.302, 9.582, 24.719], [7.447, 7.835, 24.286], [8.698, 4.336, 22.699], [5.846, 6.102, 19.122], [1.047, 2.584, 24.721], [8.743, 9.587, 24.662], [3.444, 0.831, 22.713], [6.047, 2.335, 17.267], [0.537, 9.43, 19.214], [7.443, 0.727, 18.724], [7.449, 0.833, 24.29], [10.109, 9.587, 23.187], [3.492, 2.58, 24.67], [5.89, 9.511, 19.331], [8.639, 0.822, 20.571], [5.972, 4.335, 22.9], [6.302, 2.588, 24.715], [1.05, 6.081, 24.715], [4.562, 6.088, 20.926], [8.742, 2.586, 24.655], [0.558, 6.064, 19.421], [3.444, 4.33, 22.714], [5.813, 2.73, 19.279], [0.726, 0.835, 22.905], [6.304, 6.086, 24.714], [9.863, 9.583, 21.048], [9.218, 8.283, 12.195], [8.58, 9.313, 13.624], [3.893, 2.574, 14.525], [1.748, 4.426, 19.102], [4.857, 2.606, 12.963], [2.185, 2.325, 13.948], [8.026, 4.604, 10.911], [0.357, 6.476, 17.177], [2.297, 8.915, 13.181], [1.62, 7.581, 16.734], [7.037, 0.646, 15.023], [7.394, 1.152, 16.879], [4.499, 4.282, 19.084], [2.17, 9.742, 20.342], [10.204, 4.461, 15.264], [7.346, 2.47, 20.656], [5.226, 7.175, 12.09], [3.8, 9.364, 14.013], [2.74, 7.106, 12.856], [9.094, 0.815, 16.72], [0.581, 2.68, 17.188], [4.586, 7.921, 19.063], [9.88, 2.942, 15.895], [8.514, 6.802, 12.557], [5.993, -0.456, 17.136], [6.342, 10.249, 12.676], [1.541, 7.909, 15.027], [2.987, 6.248, 16.625], [4.79, 9.77, 15.76], [2.57, 9.564, 11.652]]}, "run_times": ["melt and quench of 2 cells with the learned potential PET-MAD, 64 runs (174 atoms): 2,381 to 6,620 s each on 4 vCPUs (AMD EPYC, Intel Xeon).", "r²SCAN relaxation, 127 runs (174 atoms): 99 to 1,526 s each on 16 vCPUs (AMD EPYC, Intel Xeon).", "HSE06 single point, 4 runs (174 atoms): 614 to 946 s each on 16 vCPUs (AMD EPYC, Intel Xeon)."]}